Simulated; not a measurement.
{"formula": "Ba2GaAl4Ge3", "space_group": "P-4m2", "property": "orbital make-up of the electronic states", "method": {"name": "r²SCAN, with Löwdin's projections of the states", "program": "our DFT code", "known_error": "In our tests on 61 crystals, our DFT code and VASP agreed within 0.05 eV on a centre and 1 point on a share nine times in ten, but another choice of orbitals often changes a share by 10 to 60% of itself, and typically moves a centre by 0.1 eV, or by 0.3 for an early metal's d and 0.7 for a metal's p."}, "notes": ["Our DFT code projects the states on free atoms' orbitals, made orthogonal by Löwdin's method, and our own script averages over energy, so counts and shares are approximate.", "A shell's centre is the mean energy of the middle 80% of its filled states, over all its element's atoms, and its marks are the means around their 10% and 90% points. Its count includes its share of the bonds, so a formally empty shell has one too.", "Energies are from the Fermi level, and states are counted down to −17 eV. A shell may have gaps between its marks, so its centre is a mean and needn't be a level. Weight in a distant band can pull a mark far out, and the centre too.", "Densities of states are of both spins, and are converged to about 5%, except beside narrow peaks and in dips. Those at the Fermi level are averaged over about 0.1 eV, so beside a steep edge they take in its tail.", "The rest of the states lies in shells that aren't named, such as most elements' outer s, or in no orbital, as between the atoms. Most metals' empty p shells aren't projected on, so their neighbours' counts and shares take in part of that weight.", "The empty d shell of Ba is projected on for the shares, and not for the counts.", "The d shell of Ba is wide enough to take in part of the neighbours' states, so its weight at the Fermi level can be too high.", "These states are calculated without spin–orbit coupling, which would split Ba 5p."], "structure": {"cell": {"a": 4.738, "c": 10.242}, "sites": [["Ba", "2g", 0, 0.5, 0.2426], ["Ga", "1a", 0, 0, 0], ["Al", "1c", 0.5, 0.5, 0.5], ["Al", "1d", 0, 0, 0.5], ["Al", "2g", 0, 0.5, 0.8809], ["Ge", "1b", 0.5, 0.5, 0], ["Ge", "2g", 0, 0.5, 0.6213]], "relaxed_in": "r²SCAN", "starting_structure": "a calculated one from the Alexandria database"}, "values": {"filled_shells": {"Ba 5p": {"electrons_per_atom": 5.9, "centre_eV": -14.19, "lower_mark_eV": -14.4, "upper_mark_eV": -12.9}, "Ga 4s": {"electrons_per_atom": 1.2, "centre_eV": -6.29, "lower_mark_eV": -9.0, "upper_mark_eV": -1.9}, "Ga 4p": {"electrons_per_atom": 2.4, "centre_eV": -3.02, "lower_mark_eV": -8.7, "upper_mark_eV": -0.8}, "Al 3p": {"electrons_per_atom": 2.1, "centre_eV": -4.33, "lower_mark_eV": -10.6, "upper_mark_eV": -1.1}, "Ge 4s": {"electrons_per_atom": 1.4, "centre_eV": -9.04, "lower_mark_eV": -10.7, "upper_mark_eV": -3.8}, "Ge 4p": {"electrons_per_atom": 3.2, "centre_eV": -3.52, "lower_mark_eV": -6.7, "upper_mark_eV": -1.4}}, "states_at_the_fermi_level_per_eV_per_atom": 0.32, "mean_states_per_eV_per_atom_in_ranges_from_the_fermi_level": {"−1.5 to 0 eV": 0.25, "−0.3 to 0 eV": 0.26, "0 to 0.3 eV": 0.38, "0 to 1.5 eV": 0.51}, "shares_at_the_fermi_level_percent": {"Al 3p": 31, "Ba 5d": 20, "Ge 4p": 14, "Ga 4p": 9, "Ge 4s": 6, "Ga 4s": 2, "the rest": 18}, "states_at_the_fermi_level_per_eV_per_atom_of_its_element": {"Ba 5d": 0.32, "Ga 4s": 0.076, "Ga 4p": 0.28, "Al 3p": 0.24, "Ge 4s": 0.061, "Ge 4p": 0.15}}, "ground_state": {"method": "r²SCAN", "program": "our DFT code", "energy_above_hull_meV_per_atom": 104, "magnetic_order": "none"}, "notes_on_the_results": {"notes": ["Within 1.5 eV of the Fermi level the density of states, per eV and atom and averaged over about 0.1 eV, is highest (0.62) at +0.80 eV. Within 1.5 eV of the Fermi level it is lowest (0.17) at −0.80 eV."]}, "run_times": {"this_property": ["Our DFT code, r²SCAN single point with density of states, 2 runs (10 atoms, 256 k-points, 1,372-point k-mesh for the density of states): 26 to 27 s each on 16 vCPUs (AMD EPYC).", "Of these, the runs added for the analysis of the shells (methods run: r²SCAN) used 6.9 vCPU-minutes.", "Of these, the runs added for the analysis of the Fermi level (methods run: r²SCAN) used 7.2 vCPU-minutes.", "A calculation may also rest on runs that weren't added for it."]}}